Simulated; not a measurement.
{"formula": "MnPd9Ga2", "space_group": "P4/mmm", "property": "magnetocrystalline anisotropy and orbital moments", "method": {"name": "r²SCAN with spin–orbit coupling, in the projected form, by second variation, summed by tetrahedra", "program": "dft", "known_error": "On 20 ferromagnetic metals in our tests, given their measured structures and orders, it had the measured easy direction for 16 and the anisotropy constant within a factor of two for 10, but another order can reverse its sign. r²SCAN has no unique form for spins that can tilt. On 60 random magnets with small cells, in the DFT code but with smearing, older PAW data and coarser k-meshes, the spin–orbit part in its multicollinear form, which we trust less, differed from the projected form's by a median of 21%, and had the other sign for 6. In the projected form, second variation came within 10% of self-consistent runs for 56 of the 58 of those that had both."}, "notes": ["These values belong to the calculated collinear order, which may well not be the real one, and another order would have others.", "The anisotropy is for 0 K, and includes the dipolar energy. We haven't tested the orbital moments against measurements.", "An element's sites are numbered as they come in the structure.", "The remaining notes are on the crystal's structure and ground state.", "r²SCAN can give a metal moments that are too large, or that the real one lacks, and can choose the wrong order."], "caution": "The crystal's structure or ground state is in some doubt; see the notes after the results.", "structure": {"cell": {"a": 3.924, "c": 11.457}, "sites": [["Mn", "1a", 0, 0, 0], ["Pd", "1c", 0.5, 0.5, 0], ["Pd", "2e", 0, 0.5, 0.5], ["Pd", "2h", 0.5, 0.5, 0.3335], ["Pd", "4i", 0, 0.5, 0.1686], ["Ga", "2g", 0, 0, 0.3354]], "relaxed_in": "r²SCAN", "starting_structure": "a calculated one from the Alexandria database"}, "values": {"anisotropy_constant_MJ_per_m3": 0.026, "anisotropy_energy_meV_per_magnetic_atom": 0.028, "easy_axis": "c", "direction_is_clear_of_the_k_point_error": false, "orbital_moments_μB": {"spins along c": {"Mn": 0.015, "Pd1": 0.013, "Pd3": -0.001, "Pd4": 0.006}, "spins along a": {"Mn": 0.015, "Pd1": 0.013, "Pd3": 0.003, "Pd4": 0.001}}}, "ground_state": {"method": "r²SCAN", "program": "dft", "energy_above_hull_meV_per_atom": 40, "magnetic_order": "antiferromagnetic", "kind_of_order_is_decided_in_this_method": false}, "notes_on_the_results": {"notes": ["In the calculated order, spins are parallel out to 11.10 Å, and opposed in all of the Mn–Mn pairs at 11.46 Å and in none at 11.77 Å. The real crystal's pattern can be another.", "Spin–orbit coupling is added to the collinear state by second variation. In r²SCAN the spin moments within atomic spheres are Mn ±4.10, Pd1 ±0.17, Pd4 ±0.08 μB.", "The easy axis comes out as c. Spins at right angles to it, along a, cost 0.028 meV per magnetic atom more, so K = 0.026 MJ/m³, to within about 0.047 from the k-points and how they are summed. K is too near its error, so which direction is easier isn't settled.", "In meV per magnetic atom, the energy along a less that along c is made of +0.045 from spin–orbit coupling in second variation with smearing, +0.103 from removing the smearing and −0.119 from the dipolar fields between the atoms (without a sample's shape). Half the change in each element's spin–orbit energy is Mn −0.001, Pd +0.036, Ga +0.003. That splits what two elements cause together equally between them, and would add up to the first part if second order were exact. The shares leave out what removing the smearing adds, so they are at best a rough guide to which element causes the anisotropy.", "Orbital moments are means over a site's atoms, projected on orthogonalised (Löwdin) atomic orbitals, in second variation, and positive where parallel to the atom's spin.", "The dipolar part is summed over the spin density of the run without spin–orbit coupling. It leaves out each atom's field on itself, taking an atom to be all the points that lie nearest to it.", "In its projected form, r²SCAN sees the spin density only along the direction that is being tested, so a tilt of the spins away from that direction has no exchange field.", "The finest k-mesh has 1,296 points. The directions' energies are summed on it by tetrahedra, which have no smearing but converge more slowly with the k-mesh. The density, the spin and orbital moments and the elements' shares have a Gaussian smearing of 0.1 eV. The PAW data and the cutoff, of 528 eV, are the defaults of the DFT code.", "The remaining notes are on the crystal's structure and ground state.", "The magnetic order is undecided, since the lowest states are too close to rank with confidence."]}, "run_times": {"this_property": ["r²SCAN single point (24 atoms, 162 k-points, spin-polarised): 1.8 min on 8 vCPUs (Intel Xeon).", "NumPy and SciPy, dipolar sum over the spin density: 22 s on 8 vCPUs (Intel Xeon).", "r²SCAN single point with force-theorem magnetic anisotropy, continued from the converged state, 2 runs (24 atoms, 162 k-points, spin-polarised): 11 min and 18 min (1,296-point k-mesh for the non-self-consistent bands) on 8 vCPUs (Intel Xeon).", "Together these used 4.2 vCPU-hours."]}}